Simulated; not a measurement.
{"formula": "Ba3PbI2", "space_group": "C2/c", "property": "plasma frequency and Fermi velocity", "method": {"name": "r²SCAN+rVV10", "program": "The DFT code and BoltzTraP2 26.3.1", "known_error": "In our tests on 28 metals, its plasma frequencies missed the measured ones by 13% in the median and were mostly too high, most of all in the magnets Fe and FeSn, at 1.7 and 2.6 times the measured."}, "notes": ["BoltzTraP2 interpolated the bands from 904 irreducible k-points. The sums over the Fermi surface are at 300 K, without spin–orbit coupling. The plasma frequency is Drude's, unscreened. All electrons are taken to have one mean free path λ, which isn't calculated. Correlations that make electrons heavier are left out."], "caution": "Some of these results are doubtful; see the notes after them.", "values": {"plasma_frequency_eV": 0.3, "rms_fermi_velocity_1e5_m_per_s": 2.06, "resistivity_times_mean_free_path_1e-16_ohm_m2": null, "lowest_plasma_frequency_eV": 0.25, "highest_plasma_frequency_eV": 0.34, "resistivity_times_mean_free_path_along_best_axis_1e-16_ohm_m2": 984, "resistivity_times_mean_free_path_along_worst_axis_1e-16_ohm_m2": null}, "structure": {"cell": {"a": 8.82, "b": 15.011, "c": 8.709, "beta": 109.58}, "sites": [["Ba", "4c", 0.25, 0.25, 0], ["Ba", "8f", 0.2227, 0.0754, 0.4963], ["Pb", "4e", 0, 0.9072, 0.25], ["I", "4e", 0, 0.2589, 0.25], ["I", "4e", 0, 0.5807, 0.25]], "relaxed_in": "r²SCAN+rVV10", "starting_structure": "a calculated one from the Open Quantum Materials Database"}, "ground_state": {"method": "r²SCAN+rVV10", "program": "dft", "energy_above_hull_meV_per_atom": 0, "magnetic_order": "none"}, "notes_on_the_results": {"notes": ["The plasma frequency is 0.34 eV at 5° from c, 0.29 at 5° from the normal to the bc plane and 0.25 along b, with a root mean square of 0.30. On their own k-mesh, these sums have 0.036 states per eV and atom at the Fermi level.", "The resistivity times λ is 984 × 10⁻¹⁶ Ω m² at 4° from the normal to the ab plane, 1300 at 4° from a and 1700 along b, with a harmonic mean of 1300. A product of over 999 isn't given as a value, since it is only rough, and the k-mesh's noise can make it far too low.", "In this method it has few carriers, whose number rests on a slight overlap of the bands, so these figures are only rough.", "The remaining notes are on the crystal's structure and ground state.", "The ground state's bands, in r²SCAN+rVV10, touch or overlap only slightly, and that functional can close a real gap.", "Spin–orbit coupling takes the ground state's density of states at the Fermi level from 0.06 to 0.15 per eV per atom."]}, "run_times": {"this_property": ["r²SCAN+rVV10 single point with band energies, 7 runs (12 atoms, 84 k-points): from 16 s (bands at 46 k-points) to 3.1 min (bands at 904 k-points) on 16 vCPUs, summing to 9.2 min.", "BoltzTraP2, band interpolation and Boltzmann transport, 4 runs (12 atoms, 5 bands): from 2 s (46 irreducible k-points) to 6 s (904 irreducible k-points) on 4 vCPUs (AMD EPYC), summing to 13 s.", "Together these used 2.5 vCPU-hours."]}}